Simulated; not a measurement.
{"formula": "PtTi3Se6", "space_group": "R-3", "property": "relaxed structure and formation energy", "method": {"name": "r²SCAN", "program": "dft", "known_error": "On compounds other than oxides and halides in our tests, it missed measured formation enthalpies by 0.06 eV per atom and volumes by 1.6% on average. Its competing phases and elements may have used any of our builds. Put on one zero, their energies agreed within 0.13 meV per atom in nine of ten, but about one magnetic run in fifty ended in another state."}, "notes": ["A learned potential took the relaxation's first steps, and DFT finished it. No distortion of lower symmetry was looked for, except any that an order of spins or orbitals brings, so the crystal may be unstable against one.", "The values with spin–orbit coupling rest on a further run, with no atom moved. All the others leave it out.", "The hull is built from a list of measured and predicted phases of these elements, in the same method. Most of those were relaxed by a learned potential and then loosely by DFT, which in a few left the potential's cell as it was.", "In our tests the cohesive energies of 22 transition metals missed by 0.4 eV per atom on average, and a compound carries its elements' errors in proportion.", "The states at the Fermi level are averaged over about 0.1 eV.", "A label such as Ti1 counts that element's sites, in the structure's order.", "The formation energy is relative to fcc Pt, ω-Ti (lower in r²SCAN than its usual form) and trigonal Se.", "Our list of phases has no other structure of this formula, so none was compared."], "values": {"formation_energy_eV_per_atom": -1.103, "energy_above_hull_meV_per_atom": 94, "cohesive_energy_eV_per_atom": 4.59, "band_gap_eV": 0.0, "states_at_fermi_level_per_eV_per_atom": 0.34, "unenhanced_sommerfeld_coefficient_mJ_per_K2_per_mol_of_atoms": 0.81, "density_g_per_cm3": 6.62, "volume_Å3_per_atom": 20.38, "magnetic_order": "none", "formation_energy_with_spin_orbit_eV_per_atom": -1.094, "band_gap_with_spin_orbit_eV": 0.0, "states_at_fermi_level_with_spin_orbit_per_eV_per_atom": 0.34, "dimensions_of_bonding": 3, "is_polar": false, "nearest_neighbours_Å": {"Ti–Se": 2.56, "Pt–Se": 2.6}, "neighbours": {"Pt": "6 Se at 2.60 Å and 2 Ti at 3.04 Å [PtSe₆ octahedron]", "Ti1": "6 Se at 2.56 Å [TiSe₆ octahedron]", "Ti2": "6 Se (3 at 2.56 and 3 at 2.60 Å) and 1 Pt at 3.04 Å [TiSe₆ octahedron]", "Se": "3 Ti (2 at 2.56 and 1 at 2.60 Å) and 1 Pt at 2.60 Å"}, "shortest_distances_of_other_pairs_Å": {"Ti–Ti": 3.58}, "lowest_mixture_of_other_formulas": [{"formula": "TiSe2", "space_group": "P-3m1", "share_of_atoms": 0.825, "formation_energy_eV_per_atom": -1.297, "structure_is_from": "the Materials Project"}, {"formula": "TiPt3", "space_group": "P6_3/mmc", "share_of_atoms": 0.1, "formation_energy_eV_per_atom": -0.919, "structure_is_from": "the Materials Project"}, {"formula": "PtSe2", "space_group": "P-3m1", "share_of_atoms": 0.075, "formation_energy_eV_per_atom": -0.458, "structure_is_from": "the Materials Project"}], "energy_above_that_mixture_meV_per_atom": 94}, "structure": {"cell": {"a": 6.205, "c": 18.334}, "sites": [["Pt", "3a", 0, 0, 0], ["Ti", "3b", 0, 0, 0.5], ["Ti", "6c", 0, 0, 0.1659], ["Se", "18f", 0, 0.3397, 0.9167]], "relaxed_in": "r²SCAN", "before_relaxation": {"source": "a guess, made by putting other elements into a known structure and scaling its cell", "space_group": "R-3", "cell": {"a": 6.149, "c": 18.624}, "sites": [["Pt", "3a", 0, 0, 0], ["Ti", "3b", 0, 0, 0.5], ["Ti", "6c", 0, 0, 0.1638], ["Se", "18f", 0.002, 0.3448, 0.9163]]}}, "notes_on_the_results": {"notes": ["Through its 6 Se, Pt shares faces with 2 Ti, and corners with 12 Ti. Through its 6 Se, Ti1 shares edges with 6 Ti, and corners with 6 Pt. Through its 6 Se, Ti2 shares a face with 1 Pt, edges with 6 Ti, and corners with 3 Pt.", "No lower state came from starting with parallel or opposed spins."]}, "run_times": {"relaxation_and_ground_state": ["The learned potential PET-MAD, first guess at the structure, which DFT may not use (10 atoms): 10 s on 4 vCPUs (AMD EPYC).", "r²SCAN single point, 3 runs (10 atoms): from 11 s (4×4×4 k-mesh, spin-polarised) to 16 s (392 k-points, light settings) on 4 vCPUs (AMD EPYC), summing to 39 s.", "r²SCAN single point, 9 runs: from 8 s (10 atoms, 245 k-points, spin-polarised, light settings) to 43 s (20 atoms, 196 k-points, spin-polarised, light settings) on 16 vCPUs, summing to 2.8 min.", "r²SCAN relaxation (10 atoms, 200 k-points, 6 steps): 12 s on 16 vCPUs (AMD EPYC).", "r²SCAN single point with band energies (10 atoms, 245 k-points, bands at 246 k-points): 14 s on 16 vCPUs (AMD EPYC).", "r²SCAN single point with density of states (10 atoms, 100 k-points, 800-point k-mesh for the density of states): 10 s on 16 vCPUs (AMD EPYC).", "r²SCAN+SOC single point with density of states (10 atoms, 100 k-points, 800-point k-mesh for the density of states): 32 s on 16 vCPUs (AMD EPYC).", "Together these used 66 vCPU-minutes."]}}